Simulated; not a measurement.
{"film": "amorphous In–Zn oxide (In:Zn = 5:1)", "defect": "one H in an oxygen vacancy", "method": "Plane-wave PAW DFT in VASP 6.6.1, with the potentials In_d, Ga_d_GW, Zn, O and H, at 450 eV, in a periodic amorphous cell of about 72 metal atoms, made self-consistent at the one k-point (¼, ¼, ¼). Each run begins with a rough one in PBEsol, which in a charged cell gives a BRMIX warning, as it starts from neutral atoms. Every run is a single point at a structure that r²SCAN relaxed in our DFT code, in a cell that a learned potential had quenched. A defect's structure is a minimum from a search about one site. It needn't be the lowest there, nor its charge the stable one. The cell has one defect for about 100 O, and a uniform background cancels any charge. Its O are matched to the perfect film's by the least movement, which also names any vacant site, and a distance from the defect is from the nearest of that site and its H. r²SCAN and LAK are meta-GGAs, and HSE06 is a screened hybrid. A quadrupole coupling, as NMR sees it, is C_Q = eQV_zz/h, where V_zz is the largest principal value in size of the electric field gradient at the nucleus, with the atoms at rest and no spin. η is that tensor's asymmetry, from 0 to 1, and near 1 the sign of C_Q means little. Q is 2.85783 for ²H, −25.58 for ¹⁷O, 772 for ¹¹⁵In, 107 for ⁷¹Ga and 122 for ⁶⁷Zn, in mb (Pyykkö, Mol. Phys. 116, 1328, 2018), the last good to 8%. The cores are frozen, so their polarisation is left out. The atoms described are any H, any hydroxyl's O, the nearest metal to any H on metal and, where electrons are trapped, the nearby metal or pair of metals whose spheres gain most s electrons in r²SCAN. Beside an H, those must also match the metals that hold the electrons in our DFT code. If that leaves no O or no metal, the most changed one is added, which is that within 4 Å whose 1s level the defect moves most, up or down. In, Ga and Zn count as bonded to O within 2.65, 2.35 and 2.5 Å, and to H within 2.45, 2.2 and 2.25, and H to O within 1.3.", "film's_making": "The film is modelled by 7 cubic, periodic and stoichiometric cells of 174 atoms, with no surface and no hydrogen of their own. A learned potential cooled each from a melt, at 30 K/ps from 1,900 to 700 K, at no pressure. Most compositions were cooled more slowly, but those like this one then tend to crystallise. 1 more of this film's cells was dropped for beginning to crystallise. r²SCAN relaxed the cells to zero pressure, though a cube keeps a shear stress of about 1 GPa, and aged them: it put a vacancy (neutral, and +2) or a proton at each O, or a hydride beside each metal atom, relaxed, undid that and relaxed again, and kept any form that was over 0.04 eV lower with no O–O or metal–metal bond. A wider search can still find lower ones. A sputtered or ALD film isn't made so, and its structure may differ.", "known_errors": "Against PySCF's r²SCAN with all electrons in 11 small molecules, the gradients at In, Ga and Zn were on average 10 to 12% too small with the usual potentials, and 2 to 4% with semicore ones, which free the next s and p shells. With either they were about 4% too small at O, and 3% too large at H. In four cells of amorphous InGaZnO₄, semicore potentials raised In's by 10%, Ga's by 9% and Zn's by 4%. No value here is corrected for that. In five defects' cells with the usual potentials, a cutoff of 600 eV or four k-points moved an element's in r²SCAN by under 1% on average. No larger cell was tried, and no second code has repeated a film.", "lab_check": "Against seven measured couplings of Zn, Ga and O in crystalline oxides and hydroxides, r²SCAN's median miss was 20%, which misses our bar of 15%, LAK's 20% and HSE06's 18%. r²SCAN's were 20 to 26% too small at three Ga, 43% at the one Zn, and up to 17% too large at three O. With semicore potentials, which we tried afterwards, its median miss was 18%. We found none at In or H, or in a film.", "series": "Quadrupole couplings: single H atoms in oxygen vacancies in amorphous In–Zn oxide (In:Zn = 5:1)", "cell": {"name": "cell 2, site 81", "atoms_with_no_defect": "In60 Zn12 O102", "side_Å": 13.31, "film's_density_g/cm³": 6.63}, "charge": "−1", "hydrogen_is": "H on metal", "metals_about_the_vacant_site_in_the_perfect_film": "In3", "atoms_within_4_Å_of_the_defect_or_described_below,_by_their_numbers_in_this_cell,_xyz_in_Å": "the vacant site: 2.57 -0.89 -0.57; H 173: 0.00 0.00 0.00; In 30: 3.34 -1.92 -1.38; In 40: -0.23 1.20 1.23; In 57: 1.95 -1.46 1.17; In 47: -0.63 -1.57 -1.38; In 45: 4.12 0.54 0.26; O 131: 0.08 -2.28 0.43; O 96: 0.36 0.10 -2.48; O 162: -2.21 -0.14 -1.29; O 151: 2.19 1.46 0.44; O 157: -0.11 2.40 -0.98; O 152: 5.26 -1.09 -0.66; O 110: 0.89 -0.33 2.58; In 17: 1.68 1.57 -1.64; O 141: -1.87 -0.22 2.11; O 119: 3.01 -1.32 -3.32; O 134: 3.66 -0.36 2.13; O 144: 3.99 1.64 -1.70; In 23: -1.53 1.60 -2.39; O 140: 0.69 -2.76 -2.63; In 56: -3.32 -0.33 0.45; O 92: 3.60 -4.03 -1.22; O 145: -1.68 2.89 1.35; O 98: 2.11 -3.33 2.15; O 104: 0.68 2.48 2.69; In 4: 3.37 -4.38 0.86; In 13: -0.50 -1.55 3.56; In 2: 0.97 -1.17 -4.14", "about_this_form": ["Its H is bonded as at charge +1, and metals nearby trap the two further electrons. Except in Ga-rich films with no In, such forms nearly always lie over their site's form at +1 in HSE06, even with the Fermi level at the conduction edge."], "nuclei": [{"nucleus": "²H of atom 173", "is": "an H on metal", "neighbours_(and_how_many_O_each_metal_has)": "In at 1.73 Å (6 O), In at 2.19 Å (5 O); nearest O at 2.33 and 2.50 Å", "C_Q_MHz": {"r²SCAN": 0.072, "LAK": 0.075, "HSE06": 0.073}, "η": {"r²SCAN": 0.06, "LAK": 0.05, "HSE06": 0.07}}, {"nucleus": "¹⁷O of atom 162", "is": "the most changed O within 4 Å", "neighbours_(and_how_many_O_each_metal_has)": "In at 2.07 Å (5 O), In at 2.14 Å (5 O), In at 2.17 Å (6 O), In at 2.64 Å (6 O)", "from_the_defect_Å": 2.57, "in_the_perfect_film": "In at 2.10 Å (5 O), In at 2.23 Å (5 O), In at 2.27 Å (6 O), In at 2.37 Å (6 O)", "moved_from_there_Å": 1.2, "in_the_perfect_film_in_r²SCAN": {"C_Q_MHz": 2.83, "η": 0.34}, "C_Q_MHz": {"r²SCAN": 4.42, "LAK": 4.16, "HSE06": 4.63}, "η": {"r²SCAN": 0.83, "LAK": 0.86, "HSE06": 0.83}}, {"nucleus": "¹¹⁵In of atom 40", "is": "the nearest metal to an H on metal", "neighbours": "O at 2.15, 2.23, 2.33, 2.34, 2.51 and 2.56 Å; H at 1.73 Å; nearest metal Zn at 3.29 Å", "from_the_defect_Å": 1.73, "in_the_perfect_film": "O at 2.17, 2.21, 2.26, 2.27, 2.27 and 2.29 Å; nearest metal Zn at 3.25 Å", "moved_from_there_Å": 0.23, "in_the_perfect_film_in_r²SCAN": {"C_Q_MHz": -138, "η": 0.78}, "C_Q_MHz": {"r²SCAN": -427, "LAK": -425, "HSE06": -448}, "η": {"r²SCAN": 0.28, "LAK": 0.28, "HSE06": 0.28}}, {"nucleus": "¹¹⁵In of atom 30", "is": "a metal with a share of the trapped electrons", "neighbours": "O at 2.06, 2.14 and 2.21 Å; nearest metal In at 2.94 Å", "from_the_defect_Å": 1.52, "in_the_perfect_film": "O at 2.07, 2.09, 2.11, 2.11 and 2.23 Å; nearest metal Zn at 3.10 Å", "moved_from_there_Å": 0.67, "s_electrons_gained_in_r²SCAN": 0.13, "in_the_perfect_film_in_r²SCAN": {"C_Q_MHz": 144, "η": 0.35}, "C_Q_MHz": {"r²SCAN": -221, "LAK": -232, "HSE06": -237}, "η": {"r²SCAN": 0.95, "LAK": 0.9, "HSE06": 0.92}}, {"nucleus": "¹¹⁵In of atom 57", "is": "a metal with a share of the trapped electrons", "neighbours": "O at 2.09, 2.12, 2.18 and 2.25 Å; nearest metal In at 2.94 Å", "from_the_defect_Å": 1.93, "in_the_perfect_film": "O at 2.06, 2.09, 2.10, 2.14 and 2.16 Å; nearest metal Zn at 3.06 Å", "moved_from_there_Å": 0.19, "s_electrons_gained_in_r²SCAN": 0.06, "in_the_perfect_film_in_r²SCAN": {"C_Q_MHz": -58, "η": 0.2}, "C_Q_MHz": {"r²SCAN": -179, "LAK": -193, "HSE06": -187}, "η": {"r²SCAN": 0.94, "LAK": 0.86, "HSE06": 0.95}}], "other_atoms_within_4_Å": {"columns": "the atom (and its neighbours), its distance from the defect in Å, C_Q in MHz in the perfect film in r²SCAN, the same here in r²SCAN, LAK and HSE06, and η here in r²SCAN", "rows": ["In 47 (5 O and 1 H, was 5 O) 2.18 179 193 191 203 0.70", "In 45 (5 O, was 6 O) 2.26 -209 -139 -136 -145 0.64", "O 131 (In3) 2.33 5.23 5.37 4.97 5.66 0.30", "O 96 (In4) 2.50 1.46 -1.87 -1.75 -1.98 0.59", "O 151 (In4) 2.58 2.71 3.13 2.96 3.30 0.53", "O 157 (In4) 2.60 2.05 2.56 2.25 2.81 0.52", "O 152 (In3Zn) 2.70 -1.47 -1.88 -1.69 -2.05 0.16", "O 110 (In3Zn) 2.75 -1.68 2.49 2.33 2.62 0.66", "In 17 (5 O) 2.82 242 229 226 243 0.61", "O 141 (In4, was In3) 2.83 3.79 -2.19 -2.01 -2.33 0.16", "O 119 (In3Zn) 2.83 -2.41 -2.20 -2.05 -2.33 0.85", "O 134 (In3Zn) 2.96 2.46 -2.91 -2.66 -3.13 0.84", "O 144 (In3Zn) 3.11 5.21 5.12 4.81 5.33 0.25", "In 23 (6 O) 3.26 -227 209 207 220 0.45", "O 140 (In3Zn) 3.36 2.23 -2.17 -2.10 -2.31 0.90", "In 56 (5 O) 3.36 -148 102 99 107 0.95", "O 92 (In4) 3.37 -1.05 0.95 0.89 1.00 0.88", "O 145 (In4) 3.60 -2.82 -2.39 -2.34 -2.46 0.68", "O 98 (In4, was In3) 3.68 4.94 4.19 3.90 4.39 0.30", "O 104 (In3Zn) 3.72 -2.04 -2.19 -2.07 -2.33 0.56", "In 4 (5 O) 3.85 88 85 84 90 0.46", "In 13 (5 O) 3.91 191 -146 -143 -153 0.89", "In 2 (6 O) 3.92 -211 166 162 175 0.42"]}, "run_times": ["r²SCAN ground state, with core levels and field gradients, in VASP, 2 runs (174 atoms): 527 to 627 s each on 16 vCPUs (AMD EPYC, Intel Xeon).", "LAK ground state, with core levels and field gradients, in VASP (174 atoms): 815 s on 16 vCPUs (AMD EPYC).", "HSE06 ground state, with core levels and field gradients, in VASP (174 atoms): 2,839 s on 16 vCPUs (AMD EPYC)."]}